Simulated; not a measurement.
{"formula": "HfTiSe4", "space_group": "C2/m", "property": "spin–orbit splittings at the band edges", "method": {"name": "r²SCAN with spin–orbit coupling", "program": "dft", "known_error": "In our tests on 11 semiconductors with no atom heavier than tellurium, r²SCAN's split-off energies were typically 5% under the measured ones (in Carrier and Wei, arXiv:cond-mat/0403409), while its gaps are usually too narrow, and its spin splittings have had only one test against measurement (Sakano et al., arXiv:1205.3005)."}, "notes": ["The bands, and so the gap, were made self-consistent with spin–orbit coupling, with no atom moved."], "caution": "The crystal's structure or ground state is in some doubt; see the notes after the results.", "values": {"r²SCAN_gap_without_the_coupling_eV": 0.06, "r²SCAN_gap_with_the_coupling_eV": 0.0}, "structure": {"cell": {"a": 13.824, "b": 3.657, "c": 6.335, "beta": 117.37}, "sites": [["Hf", "2a", 0, 0, 0], ["Ti", "2d", 0, 0.5, 0.5], ["Se", "4i", 0.1238, 0, 0.4668], ["Se", "4i", 0.3734, 0, 0.0491]], "relaxed_in": "r²SCAN+rVV10", "starting_structure": "a calculated one from the Alexandria database"}, "ground_state": {"method": "r²SCAN+rVV10", "program": "dft", "energy_above_hull_meV_per_atom": 16, "magnetic_order": "none"}, "notes_on_the_results": {"notes": ["With the coupling any gap is under 0.05 eV in this functional, so there are no band edges to tell of.", "HSE06 with the coupling keeps a gap, of 0.27 eV.", "The remaining notes are on the crystal's structure and ground state.", "In r²SCAN+rVV10, a gap as narrow as this crystal's is often half the real one, or less.", "Spin–orbit coupling takes the ground state's density of states at the Fermi level from 0.00 to 0.05 per eV per atom."]}, "run_times": {"this_property": ["r²SCAN single point, 2 runs (6 atoms): 7 s (60 k-points) and 33 s (648 k-points) on 4 vCPUs (AMD EPYC).", "r²SCAN single point with band energies (6 atoms, 288 k-points, bands at 414 k-points): 11 s on 16 vCPUs (AMD EPYC).", "r²SCAN single point with band energies (6 atoms, 288 k-points, bands at 5 k-points): 14 s on 4 vCPUs (AMD EPYC).", "r²SCAN+SOC single point with band energies (6 atoms, 192 k-points, with a search for the band edges over many further k-points): 20 s on 16 vCPUs (AMD EPYC).", "Together these used 12 vCPU-minutes."]}}